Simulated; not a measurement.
{"formula": "Pd3Bi2Se2", "space_group": "C2/m", "property": "relaxed structure and formation energy", "method": {"name": "r²SCAN", "program": "dft", "known_error": "On compounds other than oxides and halides in our tests, it missed measured formation enthalpies by 0.06 eV per atom and volumes by 1.6% on average. Its competing phases and elements may have used one too. Put on one zero, their energies agreed within 0.13 meV per atom in nine of ten, but about one magnetic run in fifty ended in another state."}, "notes": ["A learned potential took the relaxation's first steps, and DFT finished it. No distortion of lower symmetry was looked for, except any that an order of spins or orbitals brings, so the crystal may be unstable against one.", "The values with spin–orbit coupling rest on a further run, with no atom moved. All the others leave it out. In our tests on four compounds of Pb, formation energies lay 0.12 eV per atom below measured enthalpies on average without the coupling, and 0.03 below with it.", "The hull is built from a list of measured and predicted phases of these elements, in the same method. Most of those were relaxed by a learned potential and then loosely by DFT, which in a few left the potential's cell as it was.", "In our tests the cohesive energies of 22 transition metals missed by 0.4 eV per atom on average, and a compound carries its elements' errors in proportion.", "Without spin–orbit coupling, which lowers free atoms of Tl, Pb, Bi and Po, the cohesive energy is too high.", "The states at the Fermi level are averaged over about 0.1 eV.", "A label such as Pd1 counts that element's sites, in the structure's order."], "values": {"formation_energy_eV_per_atom": -0.375, "energy_above_hull_meV_per_atom": 0, "cohesive_energy_eV_per_atom": 3.51, "band_gap_eV": 0.0, "states_at_fermi_level_per_eV_per_atom": 0.28, "unenhanced_sommerfeld_coefficient_mJ_per_K2_per_mol_of_atoms": 0.67, "density_g_per_cm3": 9.52, "volume_Å3_per_atom": 22.3, "magnetic_order": "none", "formation_energy_with_spin_orbit_eV_per_atom": -0.345, "band_gap_with_spin_orbit_eV": 0.0, "states_at_fermi_level_with_spin_orbit_per_eV_per_atom": 0.32, "dimensions_of_bonding": 3, "is_polar": false, "nearest_neighbours_Å": {"Pd–Se": 2.46, "Pd–Bi": 2.79}, "neighbours": {"Pd1": "2 Se at 2.47 Å (180° apart), 4 Bi at 2.92 Å and 2 Pd at 2.99 Å", "Pd2": "2 Se at 2.46 Å (179° apart), 4 Bi (2 at 2.83 and 2 at 3.00 Å) and 2 Pd at 2.99 Å", "Pd3": "2 Se at 2.46 Å (177° apart) and 4 Bi at 2.79 to 3.06 Å", "Bi1": "6 Pd (1 at 2.79, 2 at 2.83 and 3 at 2.92 Å)", "Bi2": "6 Pd at 2.89 to 3.06 Å, 1 Bi at 3.50 Å and 2 Se at 3.57 Å [2 more Se at 3.69 Å]", "Se": "3 Pd (2 at 2.46 and 1 at 2.47 Å) and 5 Bi at 3.57 to 3.80 Å [distorted SePd₃ trigonal pyramid]"}, "lowest_mixture_of_other_formulas": [{"formula": "BiPdSe", "space_group": "P2_13", "share_of_atoms": 0.686, "formation_energy_eV_per_atom": -0.405, "structure_is_from": "the Materials Project"}, {"formula": "Pd5Bi2", "space_group": "C2/m", "share_of_atoms": 0.2, "formation_energy_eV_per_atom": -0.256, "structure_is_from": "the Materials Project"}, {"formula": "PdSe", "space_group": "P4_2/m", "share_of_atoms": 0.114, "formation_energy_eV_per_atom": -0.389, "structure_is_from": "the Materials Project"}], "energy_above_that_mixture_meV_per_atom": -1}, "structure": {"cell": {"a": 11.885, "b": 8.524, "c": 8.476, "beta": 133.36}, "sites": [["Pd", "4e", 0.25, 0.25, 0], ["Pd", "4g", 0, 0.2143, 0], ["Pd", "4i", 0.4702, 0, 0.6887], ["Bi", "4i", 0.2502, 0, 0.2366], ["Bi", "4i", 0.2975, 0, 0.8149], ["Se", "8j", 0.0294, 0.211, 0.3176]], "relaxed_in": "r²SCAN", "before_relaxation": {"source": "a calculated one from the Materials Project", "space_group": "C2/m", "cell": {"a": 11.885, "b": 8.534, "c": 8.496, "beta": 133.55}, "sites": [["Pd", "4e", 0.25, 0.25, 0], ["Pd", "4g", 0, 0.2148, 0], ["Pd", "4i", 0.4688, 0, 0.6874], ["Bi", "4i", 0.2505, 0, 0.2361], ["Bi", "4i", 0.2967, 0, 0.8142], ["Se", "8j", 0.0306, 0.2112, 0.3179]]}}, "measured": ["The measured superconducting critical temperature is about 0.8 K, by electrical resistivity, on a single crystal (Chapai et al., arXiv:2408.06298, 2024)."], "notes_on_the_results": {"notes": ["The formation energy is relative to fcc Pd (ferromagnetic in r²SCAN, unlike the real metal; the moments lower it by about 10 meV per atom), rhombohedral Bi and trigonal Se.", "Another structure of this formula, one built by analogy with a form of Pd₃Bi₂S₂, in space group I2_13, lies 5 meV per atom above the crystal, which counts as a tie, and has nearly the same volume.", "The relaxed crystal is itself among the listed phases, one from the Materials Project, and the Materials Project or the COD lists a sample in its space group.", "No lower state came from starting with parallel spins.", "Its electrons could fill whole bands, but these overlap the next by at least 1.35 eV."]}, "run_times": {"relaxation_and_ground_state": ["r²SCAN single point, 2 runs (14 atoms): 15 s (3×3×3 k-mesh, spin-polarised) and 19 s (105 k-points, light settings) on 4 vCPUs (AMD EPYC).", "r²SCAN single point, 3 runs (14 atoms): from 11 s (105 k-points, spin-polarised, light settings) to 21 s (288 k-points) on 16 vCPUs (AMD EPYC), summing to 45 s.", "r²SCAN relaxation (14 atoms, 5×5×5 k-mesh, 5 steps): 17 s on 16 vCPUs (AMD EPYC).", "r²SCAN single point with band energies (14 atoms, 180 k-points, bands at 239 k-points): 28 s on 16 vCPUs (AMD EPYC).", "r²SCAN single point with density of states (14 atoms, 4×4×4 k-mesh, 8×8×8 k-mesh for the density of states): 19 s on 16 vCPUs (AMD EPYC).", "r²SCAN+SOC single point with density of states (14 atoms, 4×4×4 k-mesh, 8×8×8 k-mesh for the density of states): 75 s on 16 vCPUs (AMD EPYC).", "Together these used 51 vCPU-minutes."]}}